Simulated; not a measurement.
{"formula": "CdNpCl6", "space_group": "C2/m", "property": "refractive index and optical absorption", "method": {"name": "r²SCAN+rVV10 by independent particles, moved to HSE06's gap, without excitons, local fields, phonons or spin–orbit coupling", "program": "dft", "known_error": "We have no test on magnets, and in our tests on 54 other crystals with direct gaps over 1.2 eV, it missed the refractive index measured below the gap by 3% on average."}, "notes": ["In a magnet one shift for all transitions is crude, and those within an ion's own shell, which colour many such crystals, are missing. Local fields would lower the index and the absorption most for light polarised perpendicular to its layers. In our tests on four layered semiconductors, that index less the one within the layers was 0.2 to 0.6 too high, so a large birefringence may be half the real one, and a small one many times too small or of the wrong sign. With Np, spin–orbit coupling could lower the edge by anything from almost nothing to about 1.2 eV, and no value from this spectrum is corrected for that. If p, d or f levels of Np form a band edge, spin–orbit coupling mixes them, which can brighten a weak or forbidden transition, though not one that parity forbids, and can shrink the spread between polarisations. r²SCAN+rVV10 misplaces the f levels of Np, so the transitions from or to them are unreliable.", "Spin–orbit coupling, which is left out, splits a partly filled f shell, and may change the gap and this spectrum markedly.", "The onsets share the error of HSE06's gap. We have no test on such magnets, and in our tests on four magnetic dioxides of actinides HSE06 missed the measured gap by 0.3 eV on average.", "The remaining notes are on the crystal's structure and ground state.", "A partly filled 5f shell has several states in r²SCAN, and a calculation can end in one that is up to 0.1 eV per atom above the lowest, with another gap and another ranking of the magnetic orders.", "The ground state's moments on neptunium are the spins alone, without the orbital moments that spin–orbit coupling brings. The real moments on neptunium, and their order, may be quite different, or they may vanish.", "r²SCAN puts the filled 5f levels of neptunium too high and the empty ones too low, so the real gap may be much wider than r²SCAN's, as it was by 1.5 to 2 eV in our tests of three dioxides.", "With spin–orbit coupling a gap in r²SCAN+rVV10 is usually too narrow, so it needn't be nearer the real one than the gap without.", "r²SCAN+rVV10 can choose the wrong magnetic order, or give one to a crystal that really has none."], "caution": "Some of these results are doubtful; see the notes after them.", "values": {"refractive_index_at_long_wavelengths": 1.84, "electronic_permittivity": 3.38, "refractive_index_at_589_nm": 1.88, "refractive_index_at_589_nm_by_polarisation": {"along b": 1.84, "at 52° from a": 1.89, "at 34° from c": 1.9}, "birefringence_at_long_wavelengths": 0.055, "birefringence_at_589_nm": 0.063, "abbe_number": 30, "onset_of_direct_absorption_at_1_per_μm_eV": 3.55, "onset_above_band_gap_eV": 0.11, "onset_of_direct_absorption_at_10_per_μm_eV": 4.49, "direct_absorption_at_589_nm_per_μm": 0, "efficiency_of_an_ideal_solar_cell_0.5_μm_thick_by_direct_absorption_percent": 0.6}, "structure": {"cell": {"a": 6.488, "b": 10.974, "c": 6.484, "beta": 107.95}, "sites": [["Cd", "2a", 0, 0, 0], ["Np", "2d", 0, 0.5, 0.5], ["Cl", "4i", 0.2526, 0, 0.7453], ["Cl", "8j", 0.2495, 0.1638, 0.2479]], "relaxed_in": "r²SCAN+rVV10", "starting_structure": "a calculated one from the Alexandria database"}, "ground_state": {"method": "r²SCAN+rVV10", "program": "dft", "energy_above_hull_meV_per_atom": 27, "magnetic_order": "antiferromagnetic"}, "notes_on_the_results": {"notes": ["Every transition is moved up by 1.72 eV, which makes the least direct gap 3.47 eV, as in HSE06. The band gap in HSE06 is 3.44 eV, and without phonons nothing is absorbed between the two.", "The transition across r²SCAN+rVV10's least direct gap is forbidden or nearly so: its Kane energy 2|p|²/m is under 0.01 eV. No transition at that point up to 3.0 eV higher has a mean Kane energy of 1 eV.", "Some polarisation reaches 1 per μm at 3.53 eV, but from 3.82 to 4.30 eV none does, and only at 4.41 eV do they all. The first polarisation lies at 9° from c and the last along a, 78° apart. In between, the strongest absorption falls back to 0.00 per μm, at 3.93 eV.", "Up to 10 eV, the mean ε₂, smoothed by 0.1 eV, has peaks of 1.2 at 4.6 eV, 1.8 at 5.6 eV, 4.0 at 6.8 eV and 4.3 at 8.7 eV.", "A weaker band lies below the main absorption, and the onset at 1 per μm may be either's."]}, "run_times": {"this_property": ["HSE06 single point with band energies, 2 runs (16 atoms, 24 k-points, bands at 4 k-points, spin-polarised): 5.8 to 17 min each on 32 vCPUs (Intel Xeon).", "PBEsol+U single point, 2 runs (16 atoms, 9 k-points, spin-polarised): 15 s to 2.7 min each on 4 vCPUs (Intel Xeon).", "PBEsol+U search for the lowest filling of the orbitals (16 atoms, 9 k-points, spin-polarised, light settings): 5.3 min on 4 vCPUs (Intel Xeon).", "r²SCAN+rVV10 single point with independent-particle optics, 2 runs (16 atoms, 96 k-points, spin-polarised): 3.6 min (1 k-point for the optics, 54 empty bands) and 25 min (103 empty bands, k·p interpolation between the k-points) on 16 vCPUs (Intel Xeon).", "Together these used 20 vCPU-hours."]}}